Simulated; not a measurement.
{"material": "PtBi₂ on Si(111)", "family": "metallic compounds on silicon and germanium", "design": {"semiconductor": "Si", "face": "(111)", "contact": "PtBi2"}, "name": "PtBi₂ on Si(111)", "semiconductor": "Si", "semiconductor_face": "(111)", "contact": "PtBi2", "contact_structure": "relaxed from COD 9012345", "contact_space_group": "Pa-3", "spin": "none, so any magnetic order is left out", "terminating_element": null, "segregated_element": null, "method": "Periodic cells of alternating semiconductor and contact, each with two interfaces and its own orientation of the contact, which takes the strain. The learned potential PET-MAD chose each cell's endings and arrangement. Our DFT code then relaxed all but the semiconductor's middle in r²SCAN (PAW, 480 eV). A barrier joins r²SCAN's Fermi level to the bulk's HSE06 band edges through the electrostatic potential in that middle, with spin–orbit coupling in the valence edge. It and the interface energy are means of the cell's two interfaces. The interface energy is against the bulk semiconductor and the strained contact, whose strain energy is the learned potential's, at the chemical potentials given, which are in the middle of any range that is left free, and against the pure element for any added atoms. That with no reservoir has each cell at the potentials that favour it least, of those that the two crystals allow. A relaxation has settled once its forces are under 0.12 eV/Å and the next step promises under 0.03 eV, or once they are under 0.35 eV/Å and two steps have gained under 0.03 eV.", "check_against_measurements": {"summary": "This method failed its comparison with measurements on such contacts. Against published barriers of 12 compound contacts on Si and Ge, half of them sputtered nitrides and most with one reading, it was 0.30 eV off (root mean square). The difference between two contacts was 0.36 eV off, which is worse than the 0.26 eV of predicting none, and had the right sign in only 7 of 18 pairs that differ by 0.2 eV or more. Three of the nitrides, including the worst miss, had an amorphous layer at the interface, which the calculation lacks, but it fails without them too. SiGe and interface energies are unchecked. So these values are this method's, and aren't known to be a real contact's.", "properties": {}}, "notes": ["every interface is clean and at 0 K; the search lets the outer 3 to 4 Å of each crystal mix, which for a reactive metal can take up most or all of the contact, as that may be only 11 Å thick", "the search is short and can miss the lowest arrangement, and the barriers have no image lowering or band bending", "the k-mesh is shifted to leave out the zone's centre, so states at a band's very edge aren't sampled; a negative barrier means that the Fermi level lies in the band, and its size is rough", "VASP supplied the band edges' small steps from the k-mesh to the true extrema, and the spin–orbit shift"], "caution": "Some of these results are doubtful; see the notes after them.", "electron_barrier_eV": 0.74, "hole_barrier_eV": 0.38, "hse06_band_gap_eV": 1.12, "interface_energy_J_per_m2": 0.42, "interface_energy_with_no_reservoir_J_per_m2": 0.6, "values_are": "means over the cells", "cells_without_a_result": 0, "barrier_standard_error_eV": 0.07, "barrier_standard_error_is": "from the 0.14 eV by which such a contact's cells usually scatter", "chemical_potentials_against_the_elements_eV": {"Si": 0.0, "Pt": -0.4, "Bi": -0.2}, "cells": [{"contact_face": "(210)", "contact_strains_percent": [1.7, -1.6], "area_angstrom2": 102.5, "formula": "Bi40Pt22Si127", "electron_barrier_eV": 0.63, "hole_barrier_eV": 0.48, "interface_energy_J_per_m2": 0.58, "rough_electron_barriers_at_the_semiconductors_upper_and_lower_faces_from_the_field_in_its_middle_eV": [0.74, 0.53], "k_mesh": [4, 2, 1], "largest_force_eV_per_angstrom": 0.068, "relaxation_settled": true, "thickest_mixed_layer_angstrom": 0.5, "contact_atoms": 62, "contact_atoms_over_3.6_angstrom_from_the_semiconductors": 40, "structure_from_the_learned_potential": {"lattice_angstrom": [[0.0, 6.662, 0.0], [-15.386, 0.0, 0.0], [5.656, -0.68, 40.326]], "species": ["Bi", "Bi", "Bi", "Bi", "Pt", "Pt", "Bi", "Bi", "Bi", "Bi", "Pt", "Pt", "Bi", "Bi", "Bi", "Bi", "Pt", "Si", "Si", "Si", "Si", "Si", "Si", "Pt", "Si", "Si", "Si", "Si", "Si", "Si", "Si", "Si", "Si", "Si", "Si", "Si", "Si", "Si", "Si", "Si", "Si", "Si", "Si", "Si", "Si", "Si", "Si", "Si", "Si", "Si", "Si", "Si", "Si", "Si", "Si", "Si", "Si", "Si", "Si", "Si", "Si", "Si", "Si", "Si", "Si", "Si", "Si", "Si", "Si", "Si", "Si", "Si", "Si", "Si", "Si", "Si", "Si", "Si", "Si", "Si", "Si", "Si", "Si", "Si", "Si", "Si", "Si", "Si", "Si", "Si", "Si", "Si", "Si", "Si", "Si", "Si", "Si", "Si", "Si", "Si", "Si", "Si", "Si", "Si", "Si", "Si", "Si", "Si", "Si", "Si", "Si", "Si", "Si", "Si", "Si", "Si", "Si", "Si", "Si", "Si", "Si", "Si", "Si", "Si", "Si", "Si", "Si", "Si", "Si", "Si", "Si", "Si", "Si", "Si", "Si", "Si", "Si", "Si", "Si", "Si", "Si", "Si", "Si", "Si", "Si", "Pt", "Pt", "Bi", "Bi", "Bi", "Bi", "Pt", "Pt", "Bi", "Bi", "Bi", "Bi", "Pt", "Pt", "Bi", "Bi", "Bi", "Bi", "Pt", "Pt", "Bi", "Bi", "Bi", "Bi", "Pt", "Pt", "Bi", "Bi", "Bi", "Bi", "Pt", "Pt", "Bi", "Bi", "Bi", "Bi", "Pt", "Pt", "Bi", "Bi", "Bi", "Bi", "Pt", "Pt"], "cartesian_positions_angstrom": [[-0.744, 5.9, -17.009], [-8.418, 0.874, -16.789], [-4.556, 0.888, -16.872], [-12.304, 5.87, -16.763], [-0.229, 1.73, -15.937], [-8.054, 4.995, -15.631], [-15.183, 4.201, -14.684], [-3.603, 4.16, -14.63], [-7.44, 2.572, -14.302], [-11.274, 2.842, -14.173], [-4.787, 1.701, -14.16], [-12.745, 5.257, -13.954], [-10.033, 6.072, -13.944], [-6.011, 5.896, -13.989], [-2.077, 1.015, -13.936], [-13.816, 1.128, -13.955], [-1.479, 3.525, -12.631], [-4.473, 2.071, -11.857], [-1.731, 5.812, -11.877], [-13.269, 5.48, -11.614], [-15.176, 2.167, -11.618], [-7.769, 2.31, -11.517], [-11.482, 2.251, -11.426], [-3.742, 4.425, -11.35], [-9.556, 5.601, -11.343], [-5.824, 5.643, -11.333], [-15.214, 6.626, -10.743], [-11.496, 0.026, -10.608], [-13.394, 3.346, -10.628], [-3.577, 0.239, -10.603], [-9.62, 3.38, -10.589], [-7.691, 0.142, -10.568], [-2.212, 2.611, -10.546], [-5.932, 3.404, -10.527], [-15.361, 6.636, -8.345], [-1.94, 3.271, -8.275], [-13.462, 3.325, -8.268], [-11.54, 0.017, -8.25], [-3.809, 0.034, -8.253], [-9.614, 3.348, -8.232], [-7.687, 0.043, -8.218], [-5.788, 3.34, -8.194], [-0.009, 4.428, -7.504], [-3.836, 4.449, -7.486], [-13.47, 1.104, -7.472], [-11.546, 4.452, -7.465], [-1.875, 1.081, -7.441], [-9.623, 1.128, -7.45], [-7.704, 4.47, -7.448], [-5.748, 1.118, -7.449], [-5.77, 1.11, -5.104], [-7.693, 4.442, -5.104], [-1.923, 1.11, -5.104], [-3.846, 4.442, -5.104], [-13.462, 1.11, -5.104], [0.0, 4.442, -5.104], [-9.616, 1.11, -5.104], [-11.539, 4.442, -5.104], [-3.846, 2.221, -4.318], [-5.77, 5.552, -4.318], [0.0, 2.221, -4.318], [-1.923, 5.552, -4.318], [-11.539, 2.221, -4.318], [-13.462, 5.552, -4.318], [-7.693, 2.221, -4.318], [-9.616, 5.552, -4.318], [-3.846, 2.221, -1.963], [-5.77, 5.552, -1.963], [0.0, 2.221, -1.963], [-1.923, 5.552, -1.963], [-11.539, 2.221, -1.963], [-13.462, 5.552, -1.963], [-7.693, 2.221, -1.963], [-9.616, 5.552, -1.963], [-1.923, 3.331, -1.178], [-3.846, 0.0, -1.178], [-13.462, 3.331, -1.178], [0.0, 6.662, -1.178], [-9.616, 3.331, -1.178], [-11.539, 6.662, -1.178], [-5.77, 3.331, -1.178], [-7.693, 6.662, -1.178], [-1.923, 3.331, 1.178], [-3.846, 6.662, 1.178], [-13.462, 3.331, 1.178], [0.0, 6.662, 1.178], [-9.616, 3.331, 1.178], [-11.539, 6.662, 1.178], [-5.77, 3.331, 1.178], [-7.693, 6.662, 1.178], [0.0, 4.442, 1.963], [-1.923, 1.11, 1.963], [-11.539, 4.442, 1.963], [-13.462, 1.11, 1.963], [-7.693, 4.442, 1.963], [-9.616, 1.11, 1.963], [-3.846, 4.442, 1.963], [-5.77, 1.11, 1.963], [0.0, 4.442, 4.318], [-1.923, 1.11, 4.318], [-11.539, 4.442, 4.318], [-13.462, 1.11, 4.318], [-7.693, 4.442, 4.318], [-9.616, 1.11, 4.318], [-3.846, 4.442, 4.318], [-5.77, 1.11, 4.318], [-13.462, 5.552, 5.104], [0.0, 2.221, 5.104], [-9.616, 5.552, 5.104], [-11.539, 2.221, 5.104], [-5.77, 5.552, 5.104], [-7.693, 2.221, 5.104], [-1.923, 5.552, 5.104], [-3.846, 2.221, 5.104], [-3.839, 2.226, 7.421], [-1.897, 5.559, 7.428], [-5.801, 5.558, 7.43], [-15.333, 2.225, 7.469], [-7.758, 2.219, 7.468], [-13.44, 5.564, 7.493], [-9.655, 5.549, 7.501], [-11.563, 2.198, 7.517], [-5.791, 3.317, 8.119], [-3.847, 6.652, 8.125], [-1.895, 3.33, 8.142], [-15.379, 6.662, 8.266], [-7.712, 6.657, 8.263], [-9.675, 3.337, 8.337], [-13.444, 3.369, 8.35], [-11.547, 6.652, 8.424], [-5.784, 3.286, 10.426], [-3.844, 6.578, 10.445], [-1.89, 3.335, 10.455], [-0.026, 6.638, 10.638], [-7.665, 6.628, 10.641], [-9.781, 3.364, 10.738], [-13.414, 3.481, 10.757], [-11.517, 6.54, 10.904], [-3.857, 4.36, 11.178], [-7.685, 4.356, 11.224], [-1.987, 1.136, 11.239], [-5.709, 1.109, 11.261], [-13.513, 1.194, 11.379], [-0.108, 4.442, 11.542], [-9.509, 1.106, 11.561], [-11.572, 4.409, 12.021], [-3.848, 0.904, 12.768], [-3.442, 3.544, 13.704], [-14.923, 1.754, 13.75], [-7.448, 3.588, 13.78], [-11.343, 2.104, 13.728], [-8.749, 1.141, 13.873], [-0.642, 4.269, 13.872], [-13.404, 5.228, 14.182], [-6.031, 0.206, 14.347], [-9.853, 5.277, 14.302], [-1.917, 6.666, 14.477], [-5.435, 4.387, 15.518], [-13.09, 0.995, 15.623], [-8.862, 1.86, 16.637], [-1.138, 3.51, 16.618], [-5.016, 1.857, 16.692], [-12.714, 3.554, 16.666], [-2.329, 1.015, 17.05], [-10.04, 4.36, 17.006], [-15.055, 0.18, 17.419], [-7.378, 5.197, 17.373], [-11.209, 0.17, 17.444], [-3.55, 5.181, 17.438], [-6.948, 1.034, 18.534], [-14.682, 4.343, 18.547], [-2.691, 1.853, 19.704], [-10.365, 3.522, 19.649], [-14.27, 1.873, 19.772], [-6.533, 3.516, 19.728], [-11.575, 1.032, 20.035], [-3.884, 4.341, 20.109], [-8.893, 0.191, 20.358], [-1.228, 5.187, 20.431], [-5.083, 0.169, 20.479], [-12.779, 5.202, 20.398], [-0.837, 1.016, 21.629], [-8.473, 4.37, 21.56], [-11.924, 1.893, 22.629], [-4.248, 3.498, 22.775], [-7.981, 1.874, 22.683], [-0.431, 3.51, 22.812], [-5.394, 0.987, 23.15], [-13.128, 4.372, 23.031]]}, "structure_relaxed_in_r2scan": {"lattice_angstrom": [[0.0, 6.662, 0.0], [-15.386, 0.0, 0.0], [5.668, -0.69, 40.351]], "species": ["Bi", "Bi", "Bi", "Bi", "Pt", "Pt", "Bi", "Bi", "Bi", "Bi", "Pt", "Pt", "Bi", "Bi", "Bi", "Bi", "Pt", "Si", "Si", "Si", "Si", "Si", "Si", "Pt", "Si", "Si", "Si", "Si", "Si", "Si", "Si", "Si", "Si", "Si", "Si", "Si", "Si", "Si", "Si", "Si", "Si", "Si", "Si", "Si", "Si", "Si", "Si", "Si", "Si", "Si", "Si", "Si", "Si", "Si", "Si", "Si", "Si", "Si", "Si", "Si", "Si", "Si", "Si", "Si", "Si", "Si", "Si", "Si", "Si", "Si", "Si", "Si", "Si", "Si", "Si", "Si", "Si", "Si", "Si", "Si", "Si", "Si", "Si", "Si", "Si", "Si", "Si", "Si", "Si", "Si", "Si", "Si", "Si", "Si", "Si", "Si", "Si", "Si", "Si", "Si", "Si", "Si", "Si", "Si", "Si", "Si", "Si", "Si", "Si", "Si", "Si", "Si", "Si", "Si", "Si", "Si", "Si", "Si", "Si", "Si", "Si", "Si", "Si", "Si", "Si", "Si", "Si", "Si", "Si", "Si", "Si", "Si", "Si", "Si", "Si", "Si", "Si", "Si", "Si", "Si", "Si", "Si", "Si", "Si", "Si", "Pt", "Pt", "Bi", "Bi", "Bi", "Bi", "Pt", "Pt", "Bi", "Bi", "Bi", "Bi", "Pt", "Pt", "Bi", "Bi", "Bi", "Bi", "Pt", "Pt", "Bi", "Bi", "Bi", "Bi", "Pt", "Pt", "Bi", "Bi", "Bi", "Bi", "Pt", "Pt", "Bi", "Bi", "Bi", "Bi", "Pt", "Pt", "Bi", "Bi", "Bi", "Bi", "Pt", "Pt"], "cartesian_positions_angstrom": [[-0.747, 5.893, -17.006], [-8.406, 0.908, -16.803], [-4.552, 0.906, -16.889], [-12.302, 5.862, -16.788], [-0.249, 1.757, -15.921], [-8.063, 5.016, -15.652], [-15.147, 4.211, -14.655], [-3.593, 4.188, -14.658], [-7.433, 2.601, -14.244], [-11.301, 2.806, -14.11], [-4.803, 1.723, -14.167], [-12.723, 5.269, -13.956], [-10.031, 6.086, -13.92], [-6.025, 5.893, -13.994], [-2.119, 0.983, -13.938], [-13.845, 1.136, -13.945], [-1.498, 3.491, -12.67], [-4.472, 2.097, -11.866], [-1.699, 5.785, -11.87], [-13.242, 5.484, -11.603], [-15.153, 2.172, -11.615], [-7.766, 2.304, -11.485], [-11.47, 2.237, -11.389], [-3.73, 4.445, -11.323], [-9.547, 5.596, -11.317], [-5.872, 5.605, -11.357], [-15.196, 6.63, -10.738], [-11.485, 0.017, -10.587], [-13.373, 3.354, -10.624], [-3.644, 0.235, -10.615], [-9.612, 3.376, -10.57], [-7.69, 0.131, -10.545], [-2.173, 2.616, -10.565], [-5.934, 3.413, -10.514], [-15.361, 6.633, -8.344], [-1.939, 3.269, -8.272], [-13.456, 3.323, -8.268], [-11.543, 0.013, -8.238], [-3.827, 0.036, -8.255], [-9.616, 3.35, -8.221], [-7.695, 0.046, -8.202], [-5.791, 3.342, -8.185], [-0.001, 4.424, -7.507], [-3.839, 4.448, -7.492], [-13.473, 1.102, -7.47], [-11.549, 4.45, -7.459], [-1.883, 1.073, -7.449], [-9.631, 1.13, -7.443], [-7.708, 4.469, -7.445], [-5.756, 1.118, -7.443], [-5.77, 1.11, -5.104], [-7.693, 4.442, -5.104], [-1.923, 1.11, -5.104], [-3.846, 4.442, -5.104], [-13.462, 1.11, -5.104], [0.0, 4.442, -5.104], [-9.616, 1.11, -5.104], [-11.539, 4.442, -5.104], [-3.846, 2.221, -4.318], [-5.77, 5.552, -4.318], [0.0, 2.221, -4.318], [-1.923, 5.552, -4.318], [-11.539, 2.221, -4.318], [-13.462, 5.552, -4.318], [-7.693, 2.221, -4.318], [-9.616, 5.552, -4.318], [-3.846, 2.221, -1.963], [-5.77, 5.552, -1.963], [0.0, 2.221, -1.963], [-1.923, 5.552, -1.963], [-11.539, 2.221, -1.963], [-13.462, 5.552, -1.963], [-7.693, 2.221, -1.963], [-9.616, 5.552, -1.963], [-1.923, 3.331, -1.178], [-3.846, 0.0, -1.178], [-13.462, 3.331, -1.178], [0.0, 6.662, -1.178], [-9.616, 3.331, -1.178], [-11.539, 6.662, -1.178], [-5.77, 3.331, -1.178], [-7.693, 6.662, -1.178], [-1.923, 3.331, 1.178], [-3.846, 6.662, 1.178], [-13.462, 3.331, 1.178], [0.0, 6.662, 1.178], [-9.616, 3.331, 1.178], [-11.539, 6.662, 1.178], [-5.77, 3.331, 1.178], [-7.693, 6.662, 1.178], [0.0, 4.442, 1.963], [-1.923, 1.11, 1.963], [-11.539, 4.442, 1.963], [-13.462, 1.11, 1.963], [-7.693, 4.442, 1.963], [-9.616, 1.11, 1.963], [-3.846, 4.442, 1.963], [-5.77, 1.11, 1.963], [0.0, 4.442, 4.318], [-1.923, 1.11, 4.318], [-11.539, 4.442, 4.318], [-13.462, 1.11, 4.318], [-7.693, 4.442, 4.318], [-9.616, 1.11, 4.318], [-3.846, 4.442, 4.318], [-5.77, 1.11, 4.318], [-13.462, 5.552, 5.104], [0.0, 2.221, 5.104], [-9.616, 5.552, 5.104], [-11.539, 2.221, 5.104], [-5.77, 5.552, 5.104], [-7.693, 2.221, 5.104], [-1.923, 5.552, 5.104], [-3.846, 2.221, 5.104], [-3.837, 2.233, 7.418], [-1.9, 5.559, 7.426], [-5.805, 5.56, 7.427], [-15.333, 2.224, 7.47], [-7.758, 2.222, 7.467], [-13.44, 5.57, 7.492], [-9.656, 5.553, 7.506], [-11.564, 2.211, 7.522], [-5.79, 3.317, 8.103], [-3.852, 6.658, 8.102], [-1.892, 3.327, 8.136], [-15.389, 6.661, 8.26], [-7.71, 6.662, 8.257], [-9.673, 3.338, 8.347], [-13.45, 3.38, 8.35], [-11.55, 6.658, 8.427], [-5.804, 3.296, 10.408], [-3.842, 6.559, 10.426], [-1.89, 3.339, 10.452], [-0.036, 6.627, 10.633], [-7.665, 6.633, 10.631], [-9.781, 3.354, 10.747], [-13.418, 3.482, 10.75], [-11.51, 6.531, 10.903], [-3.869, 4.353, 11.154], [-7.702, 4.372, 11.212], [-1.996, 1.131, 11.2], [-5.707, 1.109, 11.193], [-13.517, 1.189, 11.336], [-0.113, 4.44, 11.536], [-9.499, 1.1, 11.559], [-11.571, 4.396, 12.012], [-3.87, 0.878, 12.715], [-3.438, 3.534, 13.683], [-14.865, 1.744, 13.746], [-7.415, 3.555, 13.751], [-11.334, 2.08, 13.714], [-8.758, 1.12, 13.886], [-0.64, 4.264, 13.878], [-13.414, 5.198, 14.176], [-6.06, 0.18, 14.306], [-9.826, 5.235, 14.314], [-1.908, 6.691, 14.442], [-5.427, 4.379, 15.523], [-13.069, 0.981, 15.627], [-8.852, 1.876, 16.632], [-1.124, 3.515, 16.62], [-5.023, 1.823, 16.674], [-12.69, 3.563, 16.689], [-2.333, 1.002, 17.026], [-10.038, 4.387, 17.035], [-15.044, 0.186, 17.417], [-7.38, 5.208, 17.366], [-11.203, 0.211, 17.463], [-3.548, 5.156, 17.427], [-6.948, 1.039, 18.541], [-14.677, 4.346, 18.542], [-2.696, 1.814, 19.702], [-10.356, 3.552, 19.67], [-14.257, 1.872, 19.783], [-6.534, 3.529, 19.732], [-11.57, 1.054, 20.053], [-3.875, 4.323, 20.098], [-8.884, 0.226, 20.392], [-1.232, 5.174, 20.428], [-5.102, 0.148, 20.472], [-12.794, 5.217, 20.404], [-0.827, 1.009, 21.64], [-8.465, 4.372, 21.58], [-11.878, 1.885, 22.652], [-4.225, 3.5, 22.771], [-7.95, 1.888, 22.739], [-0.412, 3.524, 22.818], [-5.359, 0.974, 23.127], [-13.114, 4.364, 23.046]]}}, {"contact_face": "(111)", "contact_strains_percent": [6.3, 6.3], "area_angstrom2": 89.7, "formula": "Bi25Pt19Si95", "electron_barrier_eV": 0.81, "hole_barrier_eV": 0.31, "interface_energy_J_per_m2": 0.3, "k_mesh": [4, 4, 1], "largest_force_eV_per_angstrom": 0.064, "relaxation_settled": true, "thickest_mixed_layer_angstrom": 0.8, "contact_atoms": 44, "contact_atoms_over_3.6_angstrom_from_the_semiconductors": 19, "structure_from_the_learned_potential": {"lattice_angstrom": [[-1.923, 9.993, 0.0], [-7.693, -6.662, 0.0], [1.204, 6.867, 33.616]], "species": ["Bi", "Bi", "Bi", "Bi", "Pt", "Bi", "Bi", "Pt", "Si", "Pt", "Pt", "Bi", "Pt", "Si", "Si", "Si", "Si", "Si", "Si", "Si", "Si", "Si", "Si", "Si", "Si", "Si", "Si", "Si", "Si", "Si", "Si", "Si", "Si", "Si", "Si", "Si", "Si", "Si", "Si", "Si", "Si", "Si", "Si", "Si", "Si", "Si", "Si", "Si", "Si", "Si", "Si", "Si", "Si", "Si", "Si", "Si", "Si", "Si", "Si", "Si", "Si", "Si", "Si", "Si", "Si", "Si", "Si", "Si", "Si", "Si", "Si", "Si", "Si", "Si", "Si", "Si", "Si", "Si", "Si", "Si", "Si", "Si", "Si", "Si", "Si", "Si", "Si", "Si", "Si", "Si", "Si", "Si", "Si", "Si", "Si", "Si", "Si", "Si", "Si", "Si", "Si", "Si", "Si", "Si", "Pt", "Pt", "Pt", "Si", "Si", "Pt", "Si", "Pt", "Pt", "Bi", "Bi", "Bi", "Bi", "Bi", "Bi", "Bi", "Bi", "Bi", "Pt", "Pt", "Pt", "Pt", "Bi", "Bi", "Bi", "Bi", "Bi", "Bi", "Bi", "Bi", "Pt", "Pt", "Pt", "Pt", "Bi"], "cartesian_positions_angstrom": [[-6.14, 1.609, -13.265], [-7.635, -2.585, -13.192], [-2.908, 7.869, -13.275], [-4.741, -1.032, -12.229], [-1.714, 1.707, -11.368], [-3.658, 3.52, -11.959], [-6.721, -5.77, -11.861], [-1.955, 5.614, -11.655], [-5.95, 5.838, -11.155], [-6.176, -3.104, -10.733], [-6.147, 3.464, -10.787], [-7.922, 0.932, -10.609], [-2.707, 9.037, -10.616], [-3.706, 6.764, -10.511], [-2.95, -0.055, -10.454], [-0.943, 3.797, -10.398], [-2.021, 9.88, -8.407], [-5.806, -3.334, -8.407], [-5.809, 3.368, -8.451], [-3.799, 0.007, -8.24], [-1.858, 3.368, -8.228], [-3.836, 6.619, -8.179], [-7.678, 0.049, -8.087], [-7.755, 4.415, -7.558], [-3.874, -2.248, -7.485], [-5.727, 1.182, -7.49], [-3.876, 4.388, -7.494], [-1.878, 1.117, -7.455], [-7.638, -2.207, -7.429], [-1.948, 7.772, -7.395], [-7.693, -2.221, -5.104], [-1.923, 7.773, -5.104], [-5.77, 1.11, -5.104], [-7.693, 4.442, -5.104], [-1.923, 1.11, -5.104], [-3.846, 4.442, -5.104], [-3.846, -2.221, -5.104], [-5.77, -1.11, -4.318], [-7.693, 2.221, -4.318], [-3.846, 2.221, -4.318], [-5.77, 5.552, -4.318], [-7.693, -4.442, -4.318], [-1.923, 5.552, -4.318], [-1.923, -1.11, -4.318], [-5.77, -1.11, -1.963], [-7.693, 2.221, -1.963], [-3.846, 2.221, -1.963], [-5.77, 5.552, -1.963], [-7.693, -4.442, -1.963], [-1.923, 5.552, -1.963], [-1.923, -1.11, -1.963], [-3.846, 0.0, -1.178], [-5.77, 3.331, -1.178], [-1.923, 3.331, -1.178], [-3.846, 6.662, -1.178], [-5.77, -3.331, -1.178], [-7.693, 0.0, -1.178], [-1.923, 9.993, -1.178], [-3.846, 0.0, 1.178], [-5.77, 3.331, 1.178], [-1.923, 3.331, 1.178], [-3.846, 6.662, 1.178], [-5.77, -3.331, 1.178], [-7.693, 0.0, 1.178], [-1.923, 9.993, 1.178], [-1.923, 1.11, 1.963], [-3.846, 4.442, 1.963], [-7.693, -2.221, 1.963], [-1.923, 7.773, 1.963], [-3.846, -2.221, 1.963], [-5.77, 1.11, 1.963], [-7.693, 4.442, 1.963], [-1.923, 1.11, 4.318], [-3.846, 4.442, 4.318], [-7.693, -2.221, 4.318], [-1.923, 7.773, 4.318], [-3.846, -2.221, 4.318], [-5.77, 1.11, 4.318], [-7.693, 4.442, 4.318], [-7.693, -4.442, 5.104], [-1.923, 5.552, 5.104], [-5.77, -1.11, 5.104], [-7.693, 2.221, 5.104], [-1.923, -1.11, 5.104], [-3.846, 2.221, 5.104], [-5.77, 5.552, 5.104], [-7.699, -4.463, 7.428], [-1.957, 5.61, 7.429], [-5.822, 5.538, 7.456], [-5.721, -1.076, 7.454], [-3.849, 2.207, 7.497], [-7.686, 2.218, 7.526], [-1.925, -1.145, 7.493], [-1.899, 3.387, 8.112], [-5.827, -3.298, 8.228], [-5.75, 3.343, 8.328], [-7.675, -0.045, 8.275], [-0.022, -0.004, 8.303], [-3.927, 6.612, 8.317], [-3.775, -0.002, 8.395], [-1.357, 3.942, 10.303], [-6.848, 1.661, 11.068], [-6.357, -2.872, 10.512], [-4.64, 5.852, 10.533], [-5.487, 3.541, 10.628], [-7.562, -0.672, 10.587], [-3.107, -0.31, 10.639], [-0.584, 0.084, 10.628], [-2.364, 5.965, 11.235], [-9.119, 1.456, 11.618], [-5.306, -0.547, 11.438], [-4.276, -2.706, 11.741], [-7.937, -4.356, 11.645], [-3.23, 2.201, 11.674], [-7.294, 4.774, 12.414], [-3.827, 8.432, 12.966], [-8.319, -1.939, 13.298], [-7.878, 1.768, 14.214], [-0.802, 1.164, 14.203], [-5.098, 0.514, 14.127], [-3.73, 4.785, 14.005], [-4.965, -2.988, 14.79], [-7.746, 4.343, 15.251], [-3.176, 2.323, 15.269], [-7.004, -1.071, 15.542], [-4.177, 7.186, 15.491], [-9.338, 0.258, 16.612], [-5.555, 3.132, 16.618], [-1.239, 3.722, 16.787], [-2.628, -0.24, 16.717], [-4.736, 5.854, 17.833], [-6.781, -4.949, 17.772], [-5.528, -0.654, 17.847], [-8.688, 1.496, 19.393], [-2.238, 5.134, 19.031], [-5.131, -3.136, 19.248], [-1.112, 0.183, 18.974], [-5.812, 1.846, 19.075], [-2.939, 2.403, 19.596]]}, "structure_relaxed_in_r2scan": {"lattice_angstrom": [[-1.923, 9.993, 0.0], [-7.693, -6.662, 0.0], [1.191, 6.863, 33.595]], "species": ["Bi", "Bi", "Bi", "Bi", "Pt", "Bi", "Bi", "Pt", "Si", "Pt", "Pt", "Bi", "Pt", "Si", "Si", "Si", "Si", "Si", "Si", "Si", "Si", "Si", "Si", "Si", "Si", "Si", "Si", "Si", "Si", "Si", "Si", "Si", "Si", "Si", "Si", "Si", "Si", "Si", "Si", "Si", "Si", "Si", "Si", "Si", "Si", "Si", "Si", "Si", "Si", "Si", "Si", "Si", "Si", "Si", "Si", "Si", "Si", "Si", "Si", "Si", "Si", "Si", "Si", "Si", "Si", "Si", "Si", "Si", "Si", "Si", "Si", "Si", "Si", "Si", "Si", "Si", "Si", "Si", "Si", "Si", "Si", "Si", "Si", "Si", "Si", "Si", "Si", "Si", "Si", "Si", "Si", "Si", "Si", "Si", "Si", "Si", "Si", "Si", "Si", "Si", "Si", "Si", "Si", "Si", "Pt", "Pt", "Pt", "Si", "Si", "Pt", "Si", "Pt", "Pt", "Bi", "Bi", "Bi", "Bi", "Bi", "Bi", "Bi", "Bi", "Bi", "Pt", "Pt", "Pt", "Pt", "Bi", "Bi", "Bi", "Bi", "Bi", "Bi", "Bi", "Bi", "Pt", "Pt", "Pt", "Pt", "Bi"], "cartesian_positions_angstrom": [[-6.148, 1.582, -13.252], [-7.691, -2.6, -13.181], [-2.919, 7.854, -13.271], [-4.724, -1.037, -12.235], [-1.698, 1.738, -11.335], [-3.638, 3.534, -11.95], [-6.758, -5.771, -11.838], [-1.958, 5.64, -11.612], [-5.954, 5.831, -11.116], [-6.154, -3.098, -10.718], [-6.148, 3.461, -10.785], [-7.906, 0.914, -10.586], [-2.689, 9.032, -10.6], [-3.73, 6.779, -10.496], [-2.926, -0.056, -10.426], [-0.899, 3.838, -10.365], [-2.02, 9.869, -8.375], [-5.808, -3.335, -8.384], [-5.822, 3.372, -8.43], [-3.807, 0.007, -8.229], [-1.872, 3.357, -8.223], [-3.836, 6.618, -8.161], [-7.677, 0.028, -8.067], [-7.764, 4.415, -7.566], [-3.874, -2.25, -7.487], [-5.736, 1.178, -7.497], [-3.88, 4.388, -7.503], [-1.879, 1.112, -7.457], [-7.642, -2.226, -7.425], [-1.937, 7.759, -7.39], [-7.693, -2.221, -5.104], [-1.923, 7.773, -5.104], [-5.77, 1.11, -5.104], [-7.693, 4.442, -5.104], [-1.923, 1.11, -5.104], [-3.846, 4.442, -5.104], [-3.846, -2.221, -5.104], [-5.77, -1.11, -4.318], [-7.693, 2.221, -4.318], [-3.846, 2.221, -4.318], [-5.77, 5.552, -4.318], [-7.693, -4.442, -4.318], [-1.923, 5.552, -4.318], [-1.923, -1.11, -4.318], [-5.77, -1.11, -1.963], [-7.693, 2.221, -1.963], [-3.846, 2.221, -1.963], [-5.77, 5.552, -1.963], [-7.693, -4.442, -1.963], [-1.923, 5.552, -1.963], [-1.923, -1.11, -1.963], [-3.846, 0.0, -1.178], [-5.77, 3.331, -1.178], [-1.923, 3.331, -1.178], [-3.846, 6.662, -1.178], [-5.77, -3.331, -1.178], [-7.693, 0.0, -1.178], [-1.923, 9.993, -1.178], [-3.846, 0.0, 1.178], [-5.77, 3.331, 1.178], [-1.923, 3.331, 1.178], [-3.846, 6.662, 1.178], [-5.77, -3.331, 1.178], [-7.693, 0.0, 1.178], [-1.923, 9.993, 1.178], [-1.923, 1.11, 1.963], [-3.846, 4.442, 1.963], [-7.693, -2.221, 1.963], [-1.923, 7.773, 1.963], [-3.846, -2.221, 1.963], [-5.77, 1.11, 1.963], [-7.693, 4.442, 1.963], [-1.923, 1.11, 4.318], [-3.846, 4.442, 4.318], [-7.693, -2.221, 4.318], [-1.923, 7.773, 4.318], [-3.846, -2.221, 4.318], [-5.77, 1.11, 4.318], [-7.693, 4.442, 4.318], [-7.693, -4.442, 5.104], [-1.923, 5.552, 5.104], [-5.77, -1.11, 5.104], [-7.693, 2.221, 5.104], [-1.923, -1.11, 5.104], [-3.846, 2.221, 5.104], [-5.77, 5.552, 5.104], [-7.69, -4.455, 7.427], [-1.954, 5.607, 7.43], [-5.809, 5.551, 7.455], [-5.714, -1.061, 7.456], [-3.855, 2.214, 7.498], [-7.686, 2.219, 7.528], [-1.926, -1.122, 7.5], [-1.903, 3.379, 8.098], [-5.81, -3.284, 8.203], [-5.756, 3.356, 8.295], [-7.67, -0.047, 8.243], [-0.008, 0.008, 8.299], [-3.907, 6.634, 8.317], [-3.784, 0.018, 8.386], [-1.344, 3.888, 10.294], [-6.839, 1.63, 10.998], [-6.355, -2.875, 10.48], [-4.624, 5.818, 10.531], [-5.5, 3.515, 10.617], [-7.601, -0.698, 10.586], [-3.087, -0.27, 10.642], [-0.566, 0.092, 10.63], [-2.361, 6.034, 11.179], [-9.102, 1.48, 11.626], [-5.318, -0.55, 11.372], [-4.275, -2.718, 11.696], [-7.882, -4.36, 11.672], [-3.201, 2.258, 11.658], [-7.259, 4.754, 12.439], [-3.835, 8.416, 12.971], [-8.346, -1.929, 13.296], [-7.905, 1.815, 14.215], [-0.788, 1.163, 14.185], [-5.124, 0.53, 14.137], [-3.811, 4.733, 14.096], [-4.95, -2.983, 14.765], [-7.771, 4.354, 15.26], [-3.148, 2.3, 15.318], [-7.026, -1.1, 15.518], [-4.195, 7.154, 15.494], [-9.34, 0.289, 16.564], [-5.582, 3.088, 16.626], [-1.214, 3.743, 16.792], [-2.643, -0.267, 16.716], [-4.731, 5.835, 17.862], [-6.781, -4.994, 17.786], [-5.554, -0.661, 17.829], [-8.693, 1.472, 19.363], [-2.259, 5.085, 19.036], [-5.137, -3.121, 19.23], [-1.131, 0.137, 18.964], [-5.837, 1.828, 19.082], [-2.976, 2.35, 19.594]]}}, {"contact_face": "(111)", "contact_strains_percent": [6.3, 6.3], "area_angstrom2": 89.7, "formula": "Bi26Pt19Si107", "electron_barrier_eV": 0.75, "hole_barrier_eV": 0.37, "interface_energy_J_per_m2": 0.39, "rough_electron_barriers_at_the_semiconductors_upper_and_lower_faces_from_the_field_in_its_middle_eV": [0.58, 0.91], "k_mesh": [4, 4, 1], "largest_force_eV_per_angstrom": 0.071, "relaxation_settled": true, "thickest_mixed_layer_angstrom": 1.7, "contact_atoms": 45, "contact_atoms_over_3.6_angstrom_from_the_semiconductors": 22, "structure_from_the_learned_potential": {"lattice_angstrom": [[-1.923, 9.993, 0.0], [-7.693, -6.662, 0.0], [1.908, 5.465, 36.812]], "species": ["Bi", "Bi", "Bi", "Bi", "Bi", "Bi", "Pt", "Bi", "Si", "Pt", "Bi", "Si", "Pt", "Pt", "Si", "Si", "Pt", "Si", "Si", "Si", "Si", "Si", "Si", "Si", "Si", "Si", "Si", "Si", "Si", "Si", "Si", "Si", "Si", "Si", "Si", "Si", "Si", "Si", "Si", "Si", "Si", "Si", "Si", "Si", "Si", "Si", "Si", "Si", "Si", "Si", "Si", "Si", "Si", "Si", "Si", "Si", "Si", "Si", "Si", "Si", "Si", "Si", "Si", "Si", "Si", "Si", "Si", "Si", "Si", "Si", "Si", "Si", "Si", "Si", "Si", "Si", "Si", "Si", "Si", "Si", "Si", "Si", "Si", "Si", "Si", "Si", "Si", "Si", "Si", "Si", "Si", "Si", "Si", "Si", "Si", "Si", "Si", "Si", "Si", "Si", "Si", "Si", "Si", "Si", "Si", "Si", "Si", "Si", "Si", "Si", "Si", "Si", "Si", "Si", "Si", "Pt", "Pt", "Si", "Pt", "Si", "Si", "Pt", "Si", "Si", "Pt", "Bi", "Bi", "Pt", "Bi", "Bi", "Bi", "Bi", "Bi", "Bi", "Bi", "Pt", "Pt", "Pt", "Pt", "Bi", "Bi", "Bi", "Bi", "Bi", "Bi", "Bi", "Bi", "Pt", "Pt", "Pt", "Pt", "Bi"], "cartesian_positions_angstrom": [[-5.045, 6.883, -15.14], [-7.367, -3.711, -15.123], [-5.647, 0.169, -14.971], [-6.03, 4.171, -13.882], [-1.667, 5.045, -13.998], [-2.536, 0.569, -13.941], [-3.592, 3.041, -13.139], [-8.828, 1.896, -12.703], [-7.823, -4.358, -12.388], [-6.76, -0.126, -12.313], [-4.505, -1.959, -12.262], [-5.071, 1.526, -11.755], [-7.897, 4.294, -11.585], [-1.88, -1.171, -11.544], [-3.708, 4.334, -11.135], [-7.706, -2.316, -11.185], [-1.953, 2.692, -10.735], [-3.123, 6.661, -10.647], [-5.861, 3.452, -10.576], [-5.806, -3.568, -10.553], [-3.255, 0.553, -10.542], [-0.494, 0.529, -10.554], [-8.348, -0.187, -10.481], [-1.947, 3.255, -8.402], [-3.758, 6.646, -8.321], [-3.798, 0.026, -8.281], [-0.03, 0.063, -8.248], [-5.782, 3.34, -8.223], [-7.716, 0.006, -8.224], [-5.744, -3.34, -8.211], [-3.784, -2.22, -7.522], [-7.73, -2.249, -7.494], [-5.755, 1.103, -7.491], [-3.812, 4.425, -7.483], [-1.916, 7.816, -7.448], [-7.695, 4.442, -7.436], [-1.931, 1.13, -7.402], [-7.693, -2.221, -5.104], [-1.923, 7.773, -5.104], [-5.77, 1.11, -5.104], [-7.693, 4.442, -5.104], [-1.923, 1.11, -5.104], [-3.846, 4.442, -5.104], [-3.846, -2.221, -5.104], [-5.77, -1.11, -4.318], [-7.693, 2.221, -4.318], [-3.846, 2.221, -4.318], [-5.77, 5.552, -4.318], [-7.693, -4.442, -4.318], [-1.923, 5.552, -4.318], [-1.923, -1.11, -4.318], [-5.77, -1.11, -1.963], [-7.693, 2.221, -1.963], [-3.846, 2.221, -1.963], [-5.77, 5.552, -1.963], [-7.693, -4.442, -1.963], [-1.923, 5.552, -1.963], [-1.923, -1.11, -1.963], [-3.846, 0.0, -1.178], [-5.77, 3.331, -1.178], [-1.923, 3.331, -1.178], [-3.846, 6.662, -1.178], [-5.77, -3.331, -1.178], [-7.693, 0.0, -1.178], [-1.923, 9.993, -1.178], [-3.846, 0.0, 1.178], [-5.77, 3.331, 1.178], [-1.923, 3.331, 1.178], [-3.846, 6.662, 1.178], [-5.77, -3.331, 1.178], [-7.693, 0.0, 1.178], [-1.923, 9.993, 1.178], [-1.923, 1.11, 1.963], [-3.846, 4.442, 1.963], [-7.693, -2.221, 1.963], [-1.923, 7.773, 1.963], [-3.846, -2.221, 1.963], [-5.77, 1.11, 1.963], [-7.693, 4.442, 1.963], [-1.923, 1.11, 4.318], [-3.846, 4.442, 4.318], [-7.693, -2.221, 4.318], [-1.923, 7.773, 4.318], [-3.846, -2.221, 4.318], [-5.77, 1.11, 4.318], [-7.693, 4.442, 4.318], [-7.693, -4.442, 5.104], [-1.923, 5.552, 5.104], [-5.77, -1.11, 5.104], [-7.693, 2.221, 5.104], [-1.923, -1.11, 5.104], [-3.846, 2.221, 5.104], [-5.77, 5.552, 5.104], [-1.938, -1.154, 7.411], [-7.698, -4.446, 7.427], [-7.708, 2.206, 7.471], [-3.887, 2.245, 7.484], [-5.776, -1.096, 7.481], [-1.884, 5.554, 7.483], [-5.766, 5.555, 7.495], [-0.041, -0.015, 8.151], [-5.788, -3.326, 8.224], [-1.918, 3.315, 8.22], [-3.819, 0.004, 8.208], [-3.813, 6.635, 8.291], [-5.842, 3.345, 8.334], [-7.671, 0.015, 8.337], [-0.609, -0.105, 10.404], [-3.044, 0.152, 10.42], [-5.9, -3.125, 10.557], [-1.657, 3.15, 10.559], [-3.724, 6.662, 10.672], [-5.985, 3.332, 10.738], [-7.678, -0.023, 10.73], [-3.796, -2.236, 11.298], [-7.484, -4.852, 11.501], [-3.762, 2.404, 11.448], [-1.858, 7.871, 11.516], [-7.792, -2.154, 11.647], [-5.822, 1.06, 11.806], [-4.322, 4.77, 11.916], [-6.622, 5.313, 12.146], [-8.004, 3.33, 12.159], [-1.912, 1.31, 12.658], [-3.845, -0.216, 12.635], [-5.662, -2.202, 13.545], [-2.214, 4.09, 13.576], [-9.126, 2.011, 13.754], [-6.559, 1.288, 14.468], [-3.556, 7.104, 14.614], [-7.62, -5.314, 14.717], [-3.334, -0.481, 15.497], [-6.409, 5.163, 15.307], [-7.784, -1.233, 15.865], [-3.389, 3.256, 17.136], [-6.166, 2.75, 16.771], [-1.471, 1.08, 16.947], [-2.559, 6.091, 16.978], [-5.252, -2.34, 16.658], [-9.171, 2.15, 16.742], [-5.755, 0.224, 18.084], [-7.225, -3.912, 18.09], [-4.943, 6.85, 18.201], [-2.782, 0.579, 19.3], [-6.033, 4.125, 19.16], [-1.373, 5.024, 19.227], [-9.237, 1.993, 20.739], [-2.569, -1.915, 20.65], [-7.087, -0.114, 20.466], [-6.426, -4.951, 20.514], [-3.483, 3.271, 20.166], [-5.353, -2.343, 20.958]]}, "structure_relaxed_in_r2scan": {"lattice_angstrom": [[-1.923, 9.993, 0.0], [-7.693, -6.662, 0.0], [1.937, 5.408, 36.785]], "species": ["Bi", "Bi", "Bi", "Bi", "Bi", "Bi", "Pt", "Bi", "Si", "Pt", "Bi", "Si", "Pt", "Pt", "Si", "Si", "Pt", "Si", "Si", "Si", "Si", "Si", "Si", "Si", "Si", "Si", "Si", "Si", "Si", "Si", "Si", "Si", "Si", "Si", "Si", "Si", "Si", "Si", "Si", "Si", "Si", "Si", "Si", "Si", "Si", "Si", "Si", "Si", "Si", "Si", "Si", "Si", "Si", "Si", "Si", "Si", "Si", "Si", "Si", "Si", "Si", "Si", "Si", "Si", "Si", "Si", "Si", "Si", "Si", "Si", "Si", "Si", "Si", "Si", "Si", "Si", "Si", "Si", "Si", "Si", "Si", "Si", "Si", "Si", "Si", "Si", "Si", "Si", "Si", "Si", "Si", "Si", "Si", "Si", "Si", "Si", "Si", "Si", "Si", "Si", "Si", "Si", "Si", "Si", "Si", "Si", "Si", "Si", "Si", "Si", "Si", "Si", "Si", "Si", "Si", "Pt", "Pt", "Si", "Pt", "Si", "Si", "Pt", "Si", "Si", "Pt", "Bi", "Bi", "Pt", "Bi", "Bi", "Bi", "Bi", "Bi", "Bi", "Bi", "Pt", "Pt", "Pt", "Pt", "Bi", "Bi", "Bi", "Bi", "Bi", "Bi", "Bi", "Bi", "Pt", "Pt", "Pt", "Pt", "Bi"], "cartesian_positions_angstrom": [[-5.076, 6.918, -15.133], [-7.324, -3.633, -15.126], [-5.611, 0.211, -14.969], [-6.055, 4.198, -13.873], [-1.74, 5.047, -14.044], [-2.407, 0.638, -13.876], [-3.65, 3.039, -13.184], [-8.843, 1.879, -12.636], [-7.839, -4.381, -12.423], [-6.752, -0.087, -12.295], [-4.463, -1.909, -12.144], [-5.07, 1.554, -11.716], [-7.91, 4.294, -11.582], [-1.816, -1.223, -11.494], [-3.73, 4.304, -11.153], [-7.768, -2.42, -11.104], [-1.976, 2.627, -10.748], [-3.091, 6.593, -10.633], [-5.876, 3.492, -10.536], [-5.802, -3.588, -10.52], [-3.294, 0.468, -10.514], [-0.476, 0.547, -10.528], [-8.335, -0.265, -10.477], [-1.961, 3.248, -8.406], [-3.766, 6.642, -8.316], [-3.81, 0.007, -8.253], [-0.035, 0.053, -8.232], [-5.793, 3.35, -8.2], [-7.708, -0.006, -8.221], [-5.737, -3.332, -8.192], [-3.779, -2.228, -7.507], [-7.74, -2.259, -7.498], [-5.759, 1.106, -7.488], [-3.811, 4.422, -7.484], [-1.917, 7.803, -7.454], [-7.708, 4.446, -7.43], [-1.938, 1.127, -7.403], [-7.693, -2.221, -5.104], [-1.923, 7.773, -5.104], [-5.77, 1.11, -5.104], [-7.693, 4.442, -5.104], [-1.923, 1.11, -5.104], [-3.846, 4.442, -5.104], [-3.846, -2.221, -5.104], [-5.77, -1.11, -4.318], [-7.693, 2.221, -4.318], [-3.846, 2.221, -4.318], [-5.77, 5.552, -4.318], [-7.693, -4.442, -4.318], [-1.923, 5.552, -4.318], [-1.923, -1.11, -4.318], [-5.77, -1.11, -1.963], [-7.693, 2.221, -1.963], [-3.846, 2.221, -1.963], [-5.77, 5.552, -1.963], [-7.693, -4.442, -1.963], [-1.923, 5.552, -1.963], [-1.923, -1.11, -1.963], [-3.846, 0.0, -1.178], [-5.77, 3.331, -1.178], [-1.923, 3.331, -1.178], [-3.846, 6.662, -1.178], [-5.77, -3.331, -1.178], [-7.693, 0.0, -1.178], [-1.923, 9.993, -1.178], [-3.846, 0.0, 1.178], [-5.77, 3.331, 1.178], [-1.923, 3.331, 1.178], [-3.846, 6.662, 1.178], [-5.77, -3.331, 1.178], [-7.693, 0.0, 1.178], [-1.923, 9.993, 1.178], [-1.923, 1.11, 1.963], [-3.846, 4.442, 1.963], [-7.693, -2.221, 1.963], [-1.923, 7.773, 1.963], [-3.846, -2.221, 1.963], [-5.77, 1.11, 1.963], [-7.693, 4.442, 1.963], [-1.923, 1.11, 4.318], [-3.846, 4.442, 4.318], [-7.693, -2.221, 4.318], [-1.923, 7.773, 4.318], [-3.846, -2.221, 4.318], [-5.77, 1.11, 4.318], [-7.693, 4.442, 4.318], [-7.693, -4.442, 5.104], [-1.923, 5.552, 5.104], [-5.77, -1.11, 5.104], [-7.693, 2.221, 5.104], [-1.923, -1.11, 5.104], [-3.846, 2.221, 5.104], [-5.77, 5.552, 5.104], [-1.949, -1.153, 7.416], [-7.7, -4.441, 7.431], [-7.722, 2.215, 7.466], [-3.886, 2.256, 7.483], [-5.797, -1.098, 7.478], [-1.901, 5.571, 7.49], [-5.77, 5.557, 7.498], [-0.055, -0.004, 8.154], [-5.79, -3.326, 8.234], [-1.915, 3.329, 8.212], [-3.842, 0.01, 8.181], [-3.83, 6.644, 8.323], [-5.847, 3.343, 8.315], [-7.682, 0.026, 8.33], [-0.659, -0.112, 10.4], [-3.09, 0.111, 10.398], [-5.901, -3.119, 10.563], [-1.677, 3.16, 10.552], [-3.75, 6.658, 10.724], [-6.006, 3.288, 10.711], [-7.711, 0.001, 10.706], [-3.812, -2.153, 11.234], [-7.504, -4.865, 11.496], [-3.783, 2.379, 11.402], [-1.887, 7.896, 11.497], [-7.809, -2.14, 11.577], [-5.818, 1.021, 11.792], [-4.321, 4.717, 11.905], [-6.595, 5.317, 12.11], [-7.97, 3.338, 12.137], [-1.931, 1.276, 12.587], [-3.896, -0.195, 12.681], [-5.637, -2.26, 13.554], [-2.178, 4.086, 13.536], [-9.109, 2.025, 13.748], [-6.517, 1.328, 14.485], [-3.465, 7.016, 14.605], [-7.608, -5.272, 14.707], [-3.237, -0.552, 15.506], [-6.441, 5.144, 15.32], [-7.722, -1.242, 15.87], [-3.301, 3.265, 17.168], [-6.078, 2.756, 16.789], [-1.442, 1.047, 16.938], [-2.442, 6.145, 17.001], [-5.19, -2.347, 16.621], [-9.114, 2.179, 16.713], [-5.722, 0.182, 18.05], [-7.231, -3.893, 18.08], [-4.869, 6.856, 18.145], [-2.765, 0.552, 19.284], [-6.006, 4.156, 19.15], [-1.352, 5.071, 19.278], [-9.195, 1.873, 20.687], [-2.534, -1.943, 20.617], [-6.978, -0.183, 20.463], [-6.409, -4.96, 20.463], [-3.476, 3.267, 20.144], [-5.289, -2.376, 20.987]]}}, {"contact_face": "(111)", "contact_strains_percent": [6.3, 6.3], "area_angstrom2": 89.7, "formula": "Bi26Pt20Si103", "electron_barrier_eV": 0.76, "hole_barrier_eV": 0.36, "interface_energy_J_per_m2": 0.39, "rough_electron_barriers_at_the_semiconductors_upper_and_lower_faces_from_the_field_in_its_middle_eV": [0.81, 0.71], "k_mesh": [4, 4, 1], "largest_force_eV_per_angstrom": 0.101, "relaxation_settled": true, "thickest_mixed_layer_angstrom": 1.5, "contact_atoms": 46, "contact_atoms_over_3.6_angstrom_from_the_semiconductors": 20, "structure_from_the_learned_potential": {"lattice_angstrom": [[-1.923, -9.993, 0.0], [7.693, -6.662, 0.0], [-1.02, -4.589, 36.03]], "species": ["Bi", "Bi", "Bi", "Bi", "Bi", "Pt", "Pt", "Bi", "Bi", "Bi", "Si", "Si", "Si", "Si", "Pt", "Pt", "Pt", "Si", "Si", "Si", "Pt", "Si", "Si", "Si", "Si", "Si", "Si", "Si", "Si", "Si", "Si", "Si", "Si", "Si", "Si", "Si", "Si", "Si", "Si", "Si", "Si", "Si", "Si", "Si", "Si", "Si", "Si", "Si", "Si", "Si", "Si", "Si", "Si", "Si", "Si", "Si", "Si", "Si", "Si", "Si", "Si", "Si", "Si", "Si", "Si", "Si", "Si", "Si", "Si", "Si", "Si", "Si", "Si", "Si", "Si", "Si", "Si", "Si", "Si", "Si", "Si", "Si", "Si", "Si", "Si", "Si", "Si", "Si", "Si", "Si", "Si", "Si", "Si", "Si", "Si", "Si", "Si", "Si", "Si", "Si", "Si", "Si", "Si", "Si", "Si", "Si", "Si", "Si", "Si", "Si", "Si", "Si", "Si", "Si", "Si", "Pt", "Pt", "Si", "Pt", "Pt", "Pt", "Si", "Pt", "Bi", "Bi", "Bi", "Bi", "Bi", "Bi", "Bi", "Bi", "Bi", "Pt", "Pt", "Pt", "Pt", "Bi", "Bi", "Bi", "Bi", "Bi", "Bi", "Bi", "Bi", "Pt", "Pt", "Pt", "Pt", "Bi"], "cartesian_positions_angstrom": [[-1.611, -10.044, -15.558], [5.42, -10.396, -15.456], [1.682, -4.614, -15.39], [1.344, -11.322, -14.479], [4.866, -6.729, -14.417], [3.332, -9.295, -13.965], [4.13, -3.98, -14.061], [0.832, -7.907, -13.573], [4.945, -13.303, -13.541], [-0.254, -2.064, -13.04], [4.032, -10.891, -12.209], [2.675, -4.276, -12.221], [0.414, -10.184, -11.856], [3.385, -8.319, -11.822], [2.056, -12.278, -11.564], [2.045, -6.423, -11.472], [0.307, -4.3, -11.434], [5.686, -7.792, -11.085], [5.599, -14.676, -11.161], [5.847, -10.186, -10.732], [0.277, -0.337, -10.744], [-0.257, -6.505, -10.662], [2.304, -10.046, -10.526], [1.652, -2.491, -10.541], [3.428, -13.913, -10.468], [4.159, -6.065, -10.433], [0.033, -0.038, -8.393], [5.753, -10.051, -8.324], [-0.0, -6.675, -8.304], [1.886, -3.246, -8.277], [1.981, -9.988, -8.206], [3.801, -13.384, -8.2], [3.874, -6.612, -8.172], [0.0, -8.899, -7.493], [1.901, -5.509, -7.497], [5.755, -12.254, -7.481], [3.888, -8.871, -7.469], [-0.049, -2.216, -7.46], [1.913, -12.214, -7.441], [5.842, -5.59, -7.422], [5.77, -5.552, -5.104], [1.923, -12.214, -5.104], [0.0, -8.883, -5.104], [5.77, -12.214, -5.104], [3.846, -8.883, -5.104], [1.923, -5.552, -5.104], [0.0, -2.221, -5.104], [5.77, -14.435, -4.318], [3.846, -11.104, -4.318], [1.923, -7.773, -4.318], [0.0, -4.442, -4.318], [5.77, -7.773, -4.318], [3.846, -4.442, -4.318], [0.0, -11.104, -4.318], [5.77, -14.435, -1.963], [3.846, -11.104, -1.963], [1.923, -7.773, -1.963], [0.0, -4.442, -1.963], [5.77, -7.773, -1.963], [3.846, -4.442, -1.963], [0.0, -11.104, -1.963], [0.0, -6.662, -1.178], [5.77, -9.993, -1.178], [3.846, -6.662, -1.178], [1.923, -3.331, -1.178], [-1.923, -9.993, -1.178], [3.846, -13.324, -1.178], [1.923, -9.993, -1.178], [0.0, -6.662, 1.178], [5.77, -9.993, 1.178], [3.846, -6.662, 1.178], [1.923, -3.331, 1.178], [-1.923, -9.993, 1.178], [3.846, -13.324, 1.178], [1.923, -9.993, 1.178], [1.923, -5.552, 1.963], [0.0, -2.221, 1.963], [5.77, -5.552, 1.963], [1.923, -12.214, 1.963], [0.0, -8.883, 1.963], [5.77, -12.214, 1.963], [3.846, -8.883, 1.963], [1.923, -5.552, 4.318], [0.0, -2.221, 4.318], [5.77, -5.552, 4.318], [1.923, -12.214, 4.318], [0.0, -8.883, 4.318], [5.77, -12.214, 4.318], [3.846, -8.883, 4.318], [3.846, -4.442, 5.104], [0.0, -11.104, 5.104], [5.77, -14.435, 5.104], [3.846, -11.104, 5.104], [1.923, -7.773, 5.104], [0.0, -4.442, 5.104], [5.77, -7.773, 5.104], [3.85, -4.447, 7.431], [5.725, -7.789, 7.432], [-0.003, -11.133, 7.462], [5.792, -14.479, 7.469], [1.826, -7.723, 7.494], [-0.014, -4.428, 7.472], [3.881, -11.078, 7.506], [3.869, -13.354, 8.189], [1.901, -9.961, 8.229], [7.653, -6.745, 8.244], [3.796, -6.659, 8.205], [1.952, -3.359, 8.275], [5.812, -9.947, 8.374], [-0.095, -6.595, 8.413], [7.355, -7.566, 10.469], [4.262, -13.609, 10.481], [3.655, -6.273, 10.512], [1.762, -9.901, 10.593], [2.484, -3.464, 10.609], [-1.012, -6.051, 10.596], [6.352, -9.866, 10.661], [1.294, -5.697, 11.041], [-0.109, -11.237, 11.455], [2.529, -12.102, 11.377], [5.868, -5.823, 11.383], [4.848, -11.45, 11.591], [2.2, -7.81, 11.771], [-1.071, -8.415, 12.128], [4.933, -8.239, 12.404], [0.437, -3.544, 12.948], [4.616, -4.201, 13.326], [1.684, -10.087, 13.558], [4.55, -11.008, 14.432], [2.667, -6.466, 14.284], [7.337, -7.549, 14.551], [-1.039, -7.25, 15.238], [3.836, -13.358, 15.676], [0.007, -9.963, 15.772], [0.765, -4.921, 15.574], [4.73, -8.218, 15.56], [2.787, -2.769, 16.042], [5.251, -5.765, 16.922], [2.352, -8.995, 16.945], [6.682, -9.916, 16.934], [-1.502, -9.744, 18.05], [1.385, -6.234, 17.967], [4.676, -12.211, 18.063], [2.814, -2.673, 19.183], [-0.139, -2.167, 19.361], [3.847, -5.353, 19.307], [2.75, -10.467, 19.246], [-0.952, -7.174, 19.261], [4.621, -8.207, 19.506]]}, "structure_relaxed_in_r2scan": {"lattice_angstrom": [[-1.923, -9.993, 0.0], [7.693, -6.662, 0.0], [-1.055, -4.587, 35.955]], "species": ["Bi", "Bi", "Bi", "Bi", "Bi", "Pt", "Pt", "Bi", "Bi", "Bi", "Si", "Si", "Si", "Si", "Pt", "Pt", "Pt", "Si", "Si", "Si", "Pt", "Si", "Si", "Si", "Si", "Si", "Si", "Si", "Si", "Si", "Si", "Si", "Si", "Si", "Si", "Si", "Si", "Si", "Si", "Si", "Si", "Si", "Si", "Si", "Si", "Si", "Si", "Si", "Si", "Si", "Si", "Si", "Si", "Si", "Si", "Si", "Si", "Si", "Si", "Si", "Si", "Si", "Si", "Si", "Si", "Si", "Si", "Si", "Si", "Si", "Si", "Si", "Si", "Si", "Si", "Si", "Si", "Si", "Si", "Si", "Si", "Si", "Si", "Si", "Si", "Si", "Si", "Si", "Si", "Si", "Si", "Si", "Si", "Si", "Si", "Si", "Si", "Si", "Si", "Si", "Si", "Si", "Si", "Si", "Si", "Si", "Si", "Si", "Si", "Si", "Si", "Si", "Si", "Si", "Si", "Pt", "Pt", "Si", "Pt", "Pt", "Pt", "Si", "Pt", "Bi", "Bi", "Bi", "Bi", "Bi", "Bi", "Bi", "Bi", "Bi", "Pt", "Pt", "Pt", "Pt", "Bi", "Bi", "Bi", "Bi", "Bi", "Bi", "Bi", "Bi", "Pt", "Pt", "Pt", "Pt", "Bi"], "cartesian_positions_angstrom": [[-1.58, -10.004, -15.513], [5.429, -10.357, -15.391], [1.621, -4.629, -15.432], [1.308, -11.36, -14.468], [4.852, -6.739, -14.291], [3.305, -9.251, -13.931], [4.014, -4.037, -14.05], [0.784, -7.904, -13.467], [4.869, -13.316, -13.501], [-0.226, -2.096, -13.065], [4.008, -10.878, -12.213], [2.66, -4.237, -12.153], [0.409, -10.193, -11.851], [3.36, -8.344, -11.734], [2.084, -12.282, -11.589], [2.071, -6.388, -11.427], [0.29, -4.271, -11.433], [5.735, -7.791, -11.08], [5.612, -14.665, -11.103], [5.829, -10.178, -10.744], [0.298, -0.331, -10.709], [-0.261, -6.479, -10.674], [2.27, -10.094, -10.502], [1.633, -2.468, -10.51], [3.453, -13.897, -10.446], [4.215, -6.052, -10.453], [0.032, -0.041, -8.352], [5.756, -10.042, -8.326], [0.01, -6.677, -8.303], [1.893, -3.261, -8.265], [1.965, -9.998, -8.188], [3.807, -13.371, -8.188], [3.876, -6.621, -8.186], [-0.009, -8.899, -7.491], [1.91, -5.513, -7.501], [5.761, -12.244, -7.486], [3.883, -8.875, -7.476], [-0.043, -2.224, -7.46], [1.912, -12.216, -7.434], [5.838, -5.589, -7.429], [5.77, -5.552, -5.104], [1.923, -12.214, -5.104], [0.0, -8.883, -5.104], [5.77, -12.214, -5.104], [3.846, -8.883, -5.104], [1.923, -5.552, -5.104], [0.0, -2.221, -5.104], [5.77, -14.435, -4.318], [3.846, -11.104, -4.318], [1.923, -7.773, -4.318], [0.0, -4.442, -4.318], [5.77, -7.773, -4.318], [3.846, -4.442, -4.318], [0.0, -11.104, -4.318], [5.77, -14.435, -1.963], [3.846, -11.104, -1.963], [1.923, -7.773, -1.963], [0.0, -4.442, -1.963], [5.77, -7.773, -1.963], [3.846, -4.442, -1.963], [0.0, -11.104, -1.963], [0.0, -6.662, -1.178], [5.77, -9.993, -1.178], [3.846, -6.662, -1.178], [1.923, -3.331, -1.178], [-1.923, -9.993, -1.178], [3.846, -13.324, -1.178], [1.923, -9.993, -1.178], [0.0, -6.662, 1.178], [5.77, -9.993, 1.178], [3.846, -6.662, 1.178], [1.923, -3.331, 1.178], [-1.923, -9.993, 1.178], [3.846, -13.324, 1.178], [1.923, -9.993, 1.178], [1.923, -5.552, 1.963], [0.0, -2.221, 1.963], [5.77, -5.552, 1.963], [1.923, -12.214, 1.963], [0.0, -8.883, 1.963], [5.77, -12.214, 1.963], [3.846, -8.883, 1.963], [1.923, -5.552, 4.318], [0.0, -2.221, 4.318], [5.77, -5.552, 4.318], [1.923, -12.214, 4.318], [0.0, -8.883, 4.318], [5.77, -12.214, 4.318], [3.846, -8.883, 4.318], [3.846, -4.442, 5.104], [0.0, -11.104, 5.104], [5.77, -14.435, 5.104], [3.846, -11.104, 5.104], [1.923, -7.773, 5.104], [0.0, -4.442, 5.104], [5.77, -7.773, 5.104], [3.847, -4.457, 7.443], [5.727, -7.804, 7.431], [-0.009, -11.136, 7.464], [5.795, -14.48, 7.454], [1.813, -7.728, 7.503], [-0.01, -4.438, 7.472], [3.883, -11.08, 7.514], [3.871, -13.361, 8.157], [1.898, -9.971, 8.216], [7.648, -6.733, 8.216], [3.804, -6.687, 8.187], [1.947, -3.358, 8.261], [5.812, -9.956, 8.354], [-0.111, -6.601, 8.4], [7.332, -7.504, 10.451], [4.298, -13.602, 10.443], [3.659, -6.402, 10.513], [1.718, -9.937, 10.576], [2.434, -3.376, 10.608], [-0.981, -5.986, 10.602], [6.411, -9.817, 10.651], [1.356, -5.661, 11.062], [-0.167, -11.221, 11.434], [2.542, -12.11, 11.33], [5.837, -5.797, 11.343], [4.813, -11.396, 11.501], [2.14, -7.865, 11.785], [-1.048, -8.348, 12.129], [4.917, -8.276, 12.399], [0.397, -3.636, 13.015], [4.619, -4.208, 13.34], [1.698, -10.129, 13.528], [4.59, -10.964, 14.435], [2.686, -6.495, 14.286], [7.345, -7.571, 14.54], [-1.054, -7.194, 15.22], [3.815, -13.313, 15.683], [0.005, -9.932, 15.719], [0.806, -4.964, 15.583], [4.706, -8.213, 15.569], [2.809, -2.772, 16.06], [5.231, -5.746, 16.876], [2.318, -9.006, 16.928], [6.709, -9.928, 16.883], [-1.518, -9.748, 17.977], [1.393, -6.232, 17.988], [4.642, -12.12, 18.043], [2.86, -2.651, 19.258], [-0.042, -2.201, 19.276], [3.856, -5.414, 19.299], [2.786, -10.378, 19.291], [-1.011, -7.122, 19.232], [4.713, -8.214, 19.48]]}}], "notes_on_the_results": {"notes": ["at hole barriers under 0.25 eV the Fermi level is inside r²SCAN's own valence band, whose holes may hold the barrier up", "in 2 of its 4 cells the two crystals have mixed, so the interface isn't abrupt: the barrier there is that of the mixed layer found, and not of the contact's own crystal and face, and the interface energy includes the heat of that reaction, as far as this thin cell and short search let it go", "the search could add or remove atoms at the chemical potentials given, as if from a reservoir, and the interface energy includes what that gained; had the two crystals been their only source, with pure elements left over, the same cells would give 0.60 J/m², or less if those elements reacted in turn"]}, "run_times": ["structure search with the learned potential PET-MAD, 5 runs (139 to 189 atoms): 653 to 1,020 s each on 16 vCPUs (AMD EPYC).", "r²SCAN relaxation in our DFT code, 4 runs (139 to 189 atoms): 90 to 177 s each on 16 vCPUs (AMD EPYC, Intel Xeon).", "r²SCAN single point in our DFT code (189 atoms): 747 s on 16 vCPUs (AMD EPYC).", "r²SCAN single point in our DFT code, 3 runs (139 to 152 atoms): 153 to 211 s each on 16 vCPUs (AMD EPYC, Intel Xeon)."]}